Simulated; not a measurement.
{"formula": "BaSrCu2Sb2", "space_group": "P-3m1", "property": "band gap", "method": {"name": "HSE06, without phonons or spin–orbit coupling, but for the values that name the coupling", "program": "dft", "known_error": "In our tests on 80 compounds of Cu or Ag, HSE06 missed the measured gap by 0.35 eV on average, and was usually too narrow."}, "notes": ["The change that spin–orbit coupling makes to the gap is from HSE06 made self-consistent with it."], "caution": "Some of these results are doubtful; see the notes after them.", "structure": {"cell": {"a": 4.533, "c": 9.151}, "sites": [["Ba", "1a", 0, 0, 0], ["Sr", "1b", 0, 0, 0.5], ["Cu", "2d", "1/3", "2/3", 0.265], ["Sb", "2d", "1/3", "2/3", 0.7391]], "relaxed_in": "r²SCAN+rVV10", "starting_structure": "a calculated one from the Open Quantum Materials Database"}, "values": {"band_gap_eV": 0.21, "gap_type": "indirect", "valence_top_at": "Γ", "conduction_bottom_at": "M", "least_direct_gap_eV": 0.73, "least_direct_gap_at": "Γ", "band_gap_with_spin_orbit_eV": 0.0}, "ground_state": {"method": "r²SCAN+rVV10", "program": "dft", "energy_above_hull_meV_per_atom": 0, "band_gap_eV": 0.0, "band_gap_with_spin_orbit_eV": 0.0, "magnetic_order": "none"}, "notes_on_the_results": {"notes": ["With the coupling, any gap is under 0.05 eV.", "The remaining notes are on the crystal's structure and ground state.", "The ground state's bands, in r²SCAN+rVV10, touch or overlap only slightly, and that functional can close a real gap."]}, "run_times": {"this_property": ["HSE06 single point with band energies, 2 runs (6 atoms, 108 k-points): 17 s (bands at 4 k-points) and 41 s (bands at 2 k-points) on 16 vCPUs (AMD EPYC).", "HSE06+SOC single point (6 atoms, 108 k-points): 85 s on 16 vCPUs (AMD EPYC).", "Together these used 38 vCPU-minutes."]}}